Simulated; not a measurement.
{"material": "amorphous Al₅₀Sr₃₈La₁₂ oxide", "family": "amorphous high-κ oxides", "design": {"base": "Al", "second": "La", "second_percent": 12, "third": "Sr", "third_percent": 38, "fourth": null, "fourth_percent": 0, "nitrogen": 0}, "nominal_atomic_percent": {"Al": 21.65, "La": 5.19, "O": 56.71, "Sr": 16.45}, "method": "One cell of this glass, which learned potentials quenched from the melt and DFT then relaxed. One cell's values scatter about the glass's. Springs kept the hot anions from pairing. So fast a quench leaves more disorder than a real glass has, and the composition may really crystallise or unmix. VASP then calculated the cells in r²SCAN+rVV10 at one k-point, without spin. A cell counts as relaxed if no force is over 0.15 eV/Å. A learned potential proposes how the ions follow a strain or a field, and directions in which it slides are pinned. That can leave one cell's modulus a fifth too high. The moduli are Voigt's averages, an upper bound. Neighbours are counted within 1.32 times the cation's usual distance to its three nearest anions, and their means are over the cations. The mean bond length averages each kind of bond's median. The formation energy is from the elements' crystals and molecules, whose runs had their own cutoff and k-meshes, with no correction. The electrons' responses are plain r²SCAN's. The spectrum is of independent electrons on a finer mesh, with the empty bands raised by HSE06's shift. Tauc's line is fitted where α is 30,000 to 200,000 per cm, and no gap is given where it ends well below the cells' lowest transitions. The index is at 633 nm, from ε∞ in a finite field, with that spectrum's dispersion.", "check_against_measurements": {"summary": "Against measurements on dense films and bulk glasses of oxides and oxynitrides, this method's mean error, and its root-mean-square error in a change, were: density 1% low and 5% (45 cases); Young's modulus 18% low and 21% (29 cases); index 1% high and 3% (34 cases); dielectric constant κ 3% low and 37% (76 cases); Tauc gap 13% low and 23% (31 cases, and 1 with no value). Over amorphous materials of all sorts, they were 1% high and 2% for 50 bond lengths, and 1% high and 13% for 53 coordination numbers. No formation energy or thermal conductivity was compared.", "properties": {"density": {"bar": "met", "least_change_taken_as_resolved": "12%"}, "Young's modulus": {"bar": "missed, with an error in a change of 21% (23% among films), against a bar of 11% and 64% for predicting no change", "least_change_taken_as_resolved": "26%"}, "refractive index": {"bar": "missed, with an error in a change of 4.1% among films, against a bar of 3.5% and 19% for predicting no change", "least_change_taken_as_resolved": "7%"}, "dielectric constant κ": {"bar": "missed, with an error in a change of 37% (45% among films), against a bar of 15% and 90% for predicting no change", "least_change_taken_as_resolved": "57%"}, "Tauc gap": {"bar": "missed, with an error in a change of 23%, against a bar of 9% and 39% for predicting no change", "least_change_taken_as_resolved": "26%"}, "mean bond length": {"bar": "missed, with an error in a change of 2.7% among films, against a bar of 2% and 22% for predicting no change", "least_change_taken_as_resolved": "4%"}, "mean coordination number": {"bar": "missed, with an error in a change of 13% (15% among films), against a bar of 10% and 69% for predicting no change", "least_change_taken_as_resolved": "17%"}}}, "atoms_in_the_cell": {"Al": 21, "La": 5, "O": 55, "Sr": 16}, "density_g_per_cm3": 4.193, "youngs_modulus_gpa": 85.594, "mean_coordination": 5.429, "mean_bond_length_angstrom": 2.262, "formation_energy_ev_per_atom": -3.311, "bulk_modulus_gpa": 74.779, "shear_modulus_gpa": 32.689, "failures": [], "structure_from_the_learned_potential": {"cubic_cell_side_angstrom": 11.201, "positions_angstrom": {"Al": [[4.716, 3.088, 4.796], [0.75, 6.239, 10.128], [3.256, 7.123, 5.041], [0.383, 0.109, 7.868], [10.524, 4.712, 4.539], [2.259, 4.59, 5.746], [3.765, 4.949, 2.86], [1.809, 4.106, 0.47], [5.914, 10.508, 8.331], [3.92, 0.2, 3.743], [1.164, 10.764, 2.012], [6.496, 7.943, 6.063], [9.323, 0.971, 3.194], [5.139, 5.102, 6.95], [6.978, 8.053, 10.709], [9.943, 8.13, 11.012], [3.849, 9.284, 6.226], [9.192, 7.314, 5.186], [10.067, 1.827, 5.86], [8.818, 1.479, 8.56], [2.951, 4.632, 8.737]], "La": [[0.789, 7.009, 2.706], [9.695, 4.61, 0.949], [3.936, 8.514, 1.805], [10.189, 1.009, 0.221], [4.314, 7.613, 9.055]], "O": [[1.315, 5.786, 0.506], [2.642, 8.178, 3.727], [4.918, 10.478, 2.652], [2.171, 6.197, 9.032], [8.992, 0.787, 4.921], [10.208, 0.476, 8.919], [2.703, 5.644, 4.075], [10.793, 0.029, 2.773], [10.505, 8.162, 4.344], [8.564, 7.703, 10.009], [6.342, 6.395, 6.937], [1.273, 0.452, 0.528], [1.719, 0.739, 8.788], [5.558, 2.122, 0.198], [10.629, 5.236, 9.553], [9.263, 7.404, 6.931], [9.355, 2.55, 7.29], [1.39, 9.106, 1.578], [0.349, 0.964, 6.336], [6.409, 9.475, 9.749], [2.277, 0.322, 3.156], [11.103, 4.83, 2.866], [0.606, 5.296, 5.652], [0.377, 3.1, 0.362], [2.713, 3.698, 10.204], [4.866, 8.089, 5.308], [0.239, 9.636, 7.524], [2.165, 3.79, 7.433], [5.097, 1.495, 4.184], [7.897, 0.129, 2.537], [2.463, 8.202, 6.297], [3.604, 8.83, 10.761], [6.754, 9.493, 6.893], [7.621, 8.058, 4.671], [2.938, 3.124, 4.936], [6.843, 8.433, 1.216], [9.773, 9.85, 0.139], [3.615, 5.759, 6.321], [8.692, 2.463, 10.002], [6.07, 6.674, 10.156], [7.438, 0.463, 8.28], [4.382, 9.547, 7.835], [3.614, 10.77, 5.385], [5.411, 3.471, 6.366], [4.828, 0.734, 8.703], [2.918, 3.823, 1.797], [9.952, 7.15, 1.268], [4.52, 6.227, 1.929], [9.052, 5.663, 4.591], [5.236, 4.229, 3.568], [0.124, 7.845, 9.956], [9.326, 2.346, 2.094], [4.711, 4.776, 8.662], [10.555, 2.987, 4.704], [7.438, 4.695, 1.299]], "Sr": [[0.496, 7.231, 7.295], [6.766, 2.586, 2.229], [0.198, 3.107, 8.797], [6.367, 10.876, 0.668], [6.851, 6.248, 2.983], [6.196, 2.516, 9.065], [8.996, 9.115, 2.469], [3.167, 1.461, 6.994], [8.384, 5.836, 8.481], [6.804, 10.882, 4.765], [5.256, 4.748, 0.123], [1.121, 2.57, 3.091], [3.315, 1.329, 10.656], [1.481, 9.737, 10.23], [0.91, 9.932, 5.046], [8.919, 9.483, 8.263]]}}, "structure_relaxed_by_dft": {"cubic_cell_side_angstrom": 11.195, "positions_angstrom": {"Al": [[4.719, 3.09, 4.792], [0.75, 6.246, 10.126], [3.249, 7.116, 5.047], [0.387, 0.104, 7.863], [10.514, 4.695, 4.521], [2.253, 4.583, 5.74], [3.758, 4.949, 2.858], [1.807, 4.106, 0.472], [5.918, 10.5, 8.325], [3.925, 0.202, 3.753], [1.166, 10.759, 2.014], [6.497, 7.94, 6.054], [9.326, 0.988, 3.205], [5.135, 5.109, 6.945], [6.975, 8.047, 10.704], [9.925, 8.125, 11.008], [3.858, 9.273, 6.23], [9.185, 7.3, 5.176], [10.07, 1.823, 5.862], [8.821, 1.477, 8.564], [2.941, 4.64, 8.72]], "La": [[0.773, 7.004, 2.705], [9.686, 4.593, 0.938], [3.921, 8.518, 1.836], [10.17, 1.009, 0.236], [4.304, 7.624, 9.079]], "O": [[1.326, 5.792, 0.508], [2.614, 8.178, 3.742], [4.92, 10.467, 2.661], [2.166, 6.208, 9.028], [8.998, 0.772, 4.928], [10.216, 0.478, 8.925], [2.698, 5.644, 4.071], [10.792, 0.04, 2.772], [10.507, 8.153, 4.345], [8.556, 7.695, 9.998], [6.337, 6.401, 6.94], [1.27, 0.456, 0.533], [1.725, 0.725, 8.787], [5.553, 2.111, 0.187], [10.62, 5.236, 9.566], [9.255, 7.385, 6.924], [9.365, 2.546, 7.295], [1.371, 9.095, 1.581], [0.363, 0.966, 6.335], [6.416, 9.469, 9.749], [2.279, 0.307, 3.167], [11.116, 4.808, 2.852], [0.598, 5.282, 5.636], [0.378, 3.096, 0.352], [2.705, 3.71, 10.191], [4.865, 8.074, 5.299], [0.232, 9.626, 7.51], [2.15, 3.787, 7.426], [5.101, 1.495, 4.177], [7.906, 0.145, 2.526], [2.47, 8.197, 6.304], [3.611, 8.878, 10.789], [6.751, 9.492, 6.884], [7.624, 8.057, 4.661], [2.938, 3.119, 4.93], [6.853, 8.421, 1.223], [9.752, 9.846, 0.147], [3.603, 5.75, 6.316], [8.694, 2.465, 10.011], [6.055, 6.671, 10.164], [7.443, 0.457, 8.288], [4.388, 9.535, 7.841], [3.629, 10.762, 5.391], [5.412, 3.477, 6.362], [4.831, 0.739, 8.679], [2.918, 3.814, 1.794], [9.928, 7.138, 1.269], [4.498, 6.231, 1.917], [9.051, 5.66, 4.556], [5.229, 4.229, 3.555], [0.115, 7.848, 9.959], [9.326, 2.359, 2.092], [4.7, 4.785, 8.655], [10.539, 2.967, 4.681], [7.423, 4.686, 1.267]], "Sr": [[0.495, 7.227, 7.288], [6.759, 2.584, 2.228], [0.204, 3.092, 8.819], [6.354, 10.856, 0.671], [6.856, 6.287, 2.918], [6.191, 2.52, 9.051], [9.004, 9.127, 2.479], [3.154, 1.453, 6.987], [8.376, 5.824, 8.483], [6.809, 10.874, 4.758], [5.233, 4.74, 0.114], [1.139, 2.557, 3.093], [3.308, 1.331, 10.63], [1.471, 9.739, 10.229], [0.931, 9.919, 5.042], [8.924, 9.471, 8.253]]}}, "run_times": ["melt and quench on the learned potential PET-MAD-S 1.6 (with VASP's single points, to correct its pressure), 6 runs (97 atoms): 6,741 to 10,267 s each on 4 vCPUs (AMD EPYC).", "r²SCAN+rVV10 relaxation in VASP, 6 runs (97 atoms): 489 to 3,154 s each on 16 vCPUs (AMD EPYC).", "r²SCAN response to a field in VASP, 4 runs (97 atoms): 1,313 to 2,641 s each on 16 vCPUs (AMD EPYC, Intel Xeon).", "r²SCAN+rVV10 force constants in VASP, 4 runs (97 atoms): 547 to 868 s each on 16 vCPUs (AMD EPYC, Intel Xeon).", "r²SCAN+rVV10 elastic constants in VASP, 6 runs (97 atoms): 783 to 1,499 s each on 16 vCPUs (AMD EPYC, Intel Xeon).", "HSE06 levels in VASP, 4 runs (97 atoms): 207 to 307 s each on 16 vCPUs (AMD EPYC, Intel Xeon).", "r²SCAN optical spectrum in VASP, 4 runs (97 atoms): 556 to 1,161 s each on 16 vCPUs (AMD EPYC, Intel Xeon)."]}